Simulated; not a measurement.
{"material": "amorphous SiO₂/largely crystalline HfO₂ with an oxide layer of 75% Zr and 25% La", "family": "dipole layers between amorphous silica and largely crystalline hafnia", "design": {"dopant": "La", "codopant": "Zr", "share": 75}, "added_cations_1e14_per_cm2": {"La": 1.81, "Zr": 5.44}, "method": "Learned potentials made this structure. NEP89 quenched the two films, and PET-MAD relaxed them, and then, with every mass set to 25 u, melted the middle of the stack at 5000 K, held it at 3200 K for 4.5 ps, cooled it to 1400 K in 9 ps and then to 100 K, and relaxed it. r²SCAN at 500 eV (PAW, Γ point, dipole correction) then relaxed it for up to 12 steps, towards 0.12 eV/Å. Atoms tagged 0 stayed where the potentials put them, and those tagged 2 moved as one body. The undoped stacks' and crystalline oxides' values were calculated beforehand in the DFT code, with the same PAW files. A threshold shift is the vacuum step of a blank, which is the same stack with a layer of HfO₂, less this stack's.", "check_against_measurements": "This method missed its check: for six elements, differences between mean shifts were 0.32 V off, where 0.25 was allowed and predicting no change gives 0.44. That supports a large change's direction, and not its size. The other quantities are unchecked. No measured shift was compared for Zr.", "limits": "There is no silicon channel, gate metal or fixed charge, and the layer was put at the interface by hand. The potentials have no explicit long-range electrostatics. PET-MAD's energies favour large dipoles more than r²SCAN's do, so it probably exaggerates differences between layers. The slab's free faces can set its gap. The melt's height is fixed by an assumed volume for each oxide, which the added thickness mostly repeats.", "note": "This is one small glass. Its step scatters from glass to glass by 0.6 to 1.2 V, depending on the layer, so only the mean of many is a prediction. A state's shares are as the DFT code divides it among the atoms, and another division would give other shares.", "zero_of_the_shifts": "The blank only adds HfO₂ to HfO₂, which should shift nothing, yet its vacuum step lies 0.26 ± 0.05 V from that of the stack with no layer, for an unknown cause. So the zero of these shifts is unsure by about that much, and those from the blank were mostly more negative than the measured ones. This layer's mean shift is negative from the blank and positive from the stack with no layer, so the calculation doesn't show which way it moves a threshold.", "threshold_shift_of_all_cells_V": {"mean": -0.254, "standard_error": 0.067, "cells": 128, "mean_from_the_stack_with_no_layer": 0.01}, "r2SCAN": {"vacuum_step_hafnia_less_silica_eV": -0.789, "slab_gap_eV": 4.2, "highest_filled_state_shares": {"Si": 0.0, "O": 0.95, "Hf": 0.04, "Zr": 0.0, "La": 0.0}, "lowest_empty_state_shares": {"Si": 0.0, "O": 0.12, "Hf": 0.02, "Zr": 0.08, "La": 0.78}, "threshold_shift_V": -1.303, "largest_force_left_eV_per_angstrom": 0.376, "dopants": {"La": {"effective_coordination_number": 6.48, "oxygen_bond_angstrom": 2.546, "share_of_its_oxygens_on_Si": 0.33, "share_of_its_oxygens_on_Hf": 0.6}, "Zr": {"effective_coordination_number": 5.12, "oxygen_bond_angstrom": 2.07, "share_of_its_oxygens_on_Si": 0.4, "share_of_its_oxygens_on_Hf": 0.52}}, "Si_O_Si_bridges": 43, "oxygens_on_one_Si": 10, "O_O_bonds": 0}, "structure_from_the_learned_potentials": {"cell_angstrom": [10.5, 10.5, 29.0], "elements": "Si O Si Si Si O O O O Si O O Si O O O O O Si O O Si O O Si Si O Si O Si O O O O Si O O Si O Si O O O Si Si O Si Si Si O Si O O O Si O O O O O O O O Si O O O O O Si O O O Hf Hf Hf Hf Hf Hf O Hf O Hf O O O O O Hf Hf O O O O Hf O O O Hf O O O O O Hf O O O O Hf Hf Hf Hf O O O O O O O O Hf O Hf O O O Hf O O O O Hf O O O O Hf O Hf O O Hf O O O O Zr O Zr O O O La O Zr O La Zr Zr O O O O O O Zr", "tags": "11110110001110111110001100100110001001000111100100111100011001000011011112122121111121212221122221111212121121221211221111211221112211222222122211111111111111111111111", "positions_angstrom": [[8.954, 8.807, 11.86], [8.435, 8.244, 13.288], [5.354, 8.764, 10.976], [2.261, 7.295, 9.609], [8.864, 7.868, 6.454], [10.379, 2.17, 12.384], [1.466, 6.187, 10.512], [5.533, 2.681, 6.791], [7.373, 4.471, 6.152], [2.384, 2.802, 9.007], [2.376, 9.666, 12.873], [8.918, 4.305, 10.611], [5.397, 5.848, 11.781], [10.433, 10.126, 8.682], [4.331, 9.841, 10.335], [9.28, 1.489, 9.904], [8.784, 7.865, 10.548], [3.524, 1.864, 9.785], [7.689, 7.533, 9.422], [9.747, 3.645, 5.503], [7.304, 3.575, 8.596], [9.928, 2.061, 5.883], [4.831, 7.384, 11.606], [1.058, 0.406, 10.917], [4.35, 5.27, 8.911], [6.373, 3.944, 7.302], [2.262, 8.546, 10.602], [0.784, 9.171, 7.67], [3.167, 4.187, 8.792], [1.048, 5.853, 12.062], [9.869, 5.98, 12.311], [6.188, 0.344, 5.773], [8.029, 0.079, 7.618], [1.421, 7.861, 8.356], [8.502, 5.046, 12.021], [2.064, 2.247, 7.544], [4.922, 0.519, 8.125], [6.926, 0.443, 11.873], [10.311, 8.581, 6.533], [8.949, 4.845, 6.284], [3.718, 6.763, 8.991], [7.05, 5.836, 11.987], [6.073, 9.574, 12.19], [8.397, 4.643, 9.111], [4.734, 0.794, 9.723], [1.906, 10.106, 6.987], [2.13, 1.106, 6.41], [0.139, 1.744, 10.811], [5.07, 1.144, 6.625], [5.334, 5.141, 7.643], [3.055, 0.371, 13.643], [4.435, 10.386, 14.276], [6.106, 1.168, 10.617], [7.484, 5.947, 9.367], [7.746, 10.481, 6.012], [3.649, 1.097, 5.827], [9.071, 6.394, 5.779], [5.048, 5.049, 10.396], [8.366, 10.256, 11.462], [9.815, 1.931, 7.512], [0.899, 1.515, 5.412], [7.253, 1.263, 13.221], [9.45, 4.824, 7.841], [9.256, 0.728, 8.451], [8.181, 7.773, 7.939], [7.981, 8.925, 5.573], [1.572, 4.357, 12.281], [4.653, 5.379, 13.14], [8.751, 1.072, 5.295], [1.435, 9.502, 11.58], [6.363, 8.365, 9.76], [1.064, 2.801, 9.948], [0.017, 6.451, 17.94], [7.06, 9.092, 23.276], [5.427, 7.501, 17.893], [8.81, 6.508, 22.177], [5.308, 1.256, 22.174], [3.428, 5.215, 19.477], [5.308, 6.506, 22.178], [9.904, 5.578, 15.255], [7.194, 5.009, 19.587], [0.198, 2.918, 15.054], [8.786, 2.37, 18.419], [3.523, 6.896, 18.293], [1.807, 10.387, 23.645], [8.919, 3.742, 19.94], [0.063, 5.099, 21.697], [1.68, 6.193, 20.122], [0.06, 9.095, 23.276], [1.808, 6.506, 22.181], [0.056, 10.349, 21.692], [1.755, 0.927, 20.117], [9.886, 3.94, 17.671], [3.557, 10.344, 21.69], [0.06, 3.842, 23.278], [7.06, 2.369, 21.886], [1.807, 2.693, 23.702], [5.405, 6.105, 19.929], [8.821, 7.683, 18.087], [5.448, 1.26, 16.356], [1.979, 6.476, 16.124], [8.81, 7.944, 23.704], [2.267, 9.405, 16.937], [5.308, 10.385, 23.647], [7.057, 10.067, 19.55], [0.06, 7.625, 21.886], [0.065, 8.804, 12.112], [7.156, 6.232, 17.891], [8.807, 10.385, 23.651], [3.391, 10.207, 19.655], [8.81, 1.257, 22.176], [3.56, 9.092, 23.275], [0.076, 10.276, 19.528], [1.809, 7.946, 23.705], [5.413, 1.018, 20.023], [8.844, 9.009, 19.706], [7.061, 10.342, 21.691], [3.558, 7.618, 21.889], [7.128, 8.823, 17.856], [7.284, 0.916, 18.08], [3.635, 0.921, 18.099], [5.412, 2.059, 18.221], [0.059, 2.377, 21.883], [0.464, 10.463, 16.174], [10.401, 1.078, 17.907], [7.06, 7.619, 21.887], [8.806, 5.135, 23.648], [1.687, 7.693, 17.827], [8.875, 1.046, 20.058], [5.128, 8.996, 19.364], [5.309, 2.693, 23.701], [3.555, 5.092, 21.695], [0.048, 5.012, 19.457], [4.422, 3.661, 18.864], [7.057, 5.093, 21.693], [3.558, 2.37, 21.887], [5.307, 5.134, 23.65], [3.558, 3.841, 23.278], [8.811, 2.693, 23.704], [1.806, 1.258, 22.173], [7.896, 3.059, 15.751], [5.309, 7.944, 23.701], [7.059, 3.841, 23.276], [1.809, 5.136, 23.657], [1.583, 6.702, 13.344], [10.39, 9.037, 17.703], [8.33, 4.111, 13.31], [8.807, 2.303, 14.233], [1.813, 8.94, 19.519], [3.458, 5.898, 14.765], [5.011, 8.832, 16.438], [6.977, 3.474, 18.312], [8.524, 7.69, 15.947], [7.12, 9.887, 15.57], [0.469, 8.877, 15.042], [10.044, 7.393, 14.323], [3.022, 1.75, 12.834], [7.434, 5.249, 15.614], [0.809, 4.644, 16.365], [3.885, 10.484, 16.254], [8.813, 6.305, 19.897], [2.127, 0.764, 15.033], [5.032, 6.096, 15.977], [1.79, 4.471, 18.334], [2.518, 4.151, 15.042], [9.191, 0.498, 15.309], [1.593, 2.925, 13.568]]}, "structure_after_r2SCAN": {"cell_angstrom": [10.5, 10.5, 29.0], "elements": "Si O Si Si Si O O O O Si O O Si O O O O O Si O O Si O O Si Si O Si O Si O O O O Si O O Si O Si O O O Si Si O Si Si Si O Si O O O Si O O O O O O O O Si O O O O O Si O O O Hf Hf Hf Hf Hf Hf O Hf O Hf O O O O O Hf Hf O O O O Hf O O O Hf O O O O O Hf O O O O Hf Hf Hf Hf O O O O O O O O Hf O Hf O O O Hf O O O O Hf O O O O Hf O Hf O O Hf O O O O Zr O Zr O O O La O Zr O La Zr Zr O O O O O O Zr", "tags": "11110110001110111110001100100110001001000111100100111100011001000011011112122121111121212221122221111212121121221211221111211221112211222222122211111111111111111111111", "positions_angstrom": [[9.007, 8.83, 11.766], [8.454, 8.32, 13.195], [5.379, 8.746, 10.958], [2.259, 7.267, 9.581], [8.864, 7.868, 6.454], [10.423, 2.11, 12.334], [1.42, 6.167, 10.435], [5.533, 2.681, 6.791], [7.373, 4.471, 6.152], [2.384, 2.802, 9.007], [2.475, 9.676, 12.769], [8.936, 4.289, 10.601], [5.427, 5.822, 11.757], [10.433, 10.126, 8.682], [4.353, 9.837, 10.347], [9.29, 1.511, 9.888], [8.858, 7.853, 10.492], [3.519, 1.855, 9.764], [7.714, 7.514, 9.415], [9.747, 3.645, 5.503], [7.304, 3.575, 8.596], [9.928, 2.061, 5.883], [4.872, 7.374, 11.611], [1.09, 0.38, 10.833], [4.35, 5.27, 8.911], [6.373, 3.944, 7.302], [2.291, 8.509, 10.584], [0.784, 9.171, 7.67], [3.167, 4.187, 8.792], [1.021, 5.857, 11.99], [9.854, 6.026, 12.254], [6.188, 0.344, 5.773], [8.029, 0.079, 7.618], [1.421, 7.861, 8.356], [8.521, 5.043, 12.005], [2.064, 2.247, 7.544], [4.922, 0.519, 8.125], [6.966, 0.443, 11.753], [10.311, 8.581, 6.533], [8.949, 4.845, 6.284], [3.718, 6.763, 8.991], [7.078, 5.837, 11.971], [6.146, 9.564, 12.144], [8.404, 4.634, 9.108], [4.722, 0.789, 9.708], [1.906, 10.106, 6.987], [2.13, 1.106, 6.41], [0.171, 1.723, 10.767], [5.07, 1.144, 6.625], [5.334, 5.141, 7.643], [3.183, 0.46, 13.39], [4.585, 10.631, 14.018], [6.114, 1.173, 10.548], [7.492, 5.937, 9.367], [7.746, 10.481, 6.012], [3.649, 1.097, 5.827], [9.071, 6.394, 5.779], [5.08, 5.046, 10.365], [8.387, 10.244, 11.306], [9.815, 1.931, 7.512], [0.899, 1.515, 5.412], [7.305, 1.239, 13.098], [9.45, 4.824, 7.841], [9.256, 0.728, 8.451], [8.181, 7.773, 7.939], [7.981, 8.925, 5.573], [1.467, 4.349, 12.215], [4.662, 5.315, 13.065], [8.751, 1.072, 5.295], [1.486, 9.496, 11.529], [6.392, 8.351, 9.754], [1.062, 2.808, 9.927], [-0.118, 6.68, 17.667], [6.863, 9.351, 22.888], [5.296, 7.733, 17.504], [8.613, 6.767, 21.79], [5.11, 1.515, 21.787], [3.303, 5.513, 19.166], [5.11, 6.765, 21.791], [9.965, 5.576, 15.017], [6.869, 5.177, 19.211], [0.309, 2.787, 14.96], [8.612, 2.563, 17.95], [3.376, 7.172, 17.984], [1.609, 10.646, 23.258], [8.636, 3.97, 19.509], [-0.134, 5.358, 21.31], [1.517, 6.447, 19.72], [-0.138, 9.354, 22.889], [1.61, 6.765, 21.794], [-0.142, 10.608, 21.305], [1.545, 1.194, 19.708], [9.788, 4.179, 17.358], [3.359, 10.603, 21.303], [-0.138, 4.102, 22.891], [6.862, 2.628, 21.499], [1.609, 2.952, 23.315], [5.235, 6.519, 19.589], [8.67, 7.888, 17.896], [5.137, 1.899, 16.006], [1.941, 6.473, 15.941], [8.613, 8.203, 23.316], [2.327, 9.788, 16.98], [5.11, 10.644, 23.26], [6.82, 10.324, 19.177], [-0.138, 7.884, 21.499], [0.104, 8.849, 12.111], [7.025, 6.463, 17.602], [8.609, 10.644, 23.264], [3.137, 10.464, 19.21], [8.612, 1.516, 21.789], [3.362, 9.351, 22.888], [-0.136, 10.513, 19.205], [1.611, 8.205, 23.318], [5.234, 1.297, 19.678], [8.627, 9.251, 19.424], [6.863, 10.601, 21.304], [3.36, 7.878, 21.502], [7.037, 9.036, 17.476], [6.996, 1.21, 17.753], [3.506, 1.348, 17.795], [5.274, 2.417, 17.917], [-0.139, 2.636, 21.496], [0.464, 10.621, 15.946], [10.24, 1.277, 17.509], [6.862, 7.878, 21.5], [8.608, 5.394, 23.261], [1.523, 7.944, 17.571], [8.693, 1.298, 19.648], [4.938, 9.339, 18.888], [5.111, 2.952, 23.313], [3.358, 5.351, 21.308], [-0.184, 5.229, 19.143], [4.724, 4.144, 18.804], [6.859, 5.352, 21.305], [3.36, 2.629, 21.5], [5.109, 5.393, 23.263], [3.36, 4.1, 22.891], [8.613, 2.952, 23.317], [1.608, 1.517, 21.785], [8.184, 2.831, 15.717], [5.112, 8.203, 23.314], [6.862, 4.1, 22.889], [1.611, 5.395, 23.27], [1.641, 6.738, 13.199], [10.256, 9.269, 17.461], [8.365, 4.062, 13.262], [8.938, 2.203, 14.055], [1.571, 9.137, 19.294], [3.422, 6.001, 14.589], [4.988, 9.119, 16.05], [6.885, 3.816, 17.674], [8.523, 7.718, 15.688], [7.102, 9.621, 14.951], [0.692, 8.768, 15.193], [10.1, 7.45, 14.299], [3.053, 1.798, 12.535], [7.618, 5.093, 15.634], [0.892, 4.676, 16.185], [3.927, 10.831, 16.014], [8.62, 6.52, 19.578], [2.203, 0.858, 14.748], [4.93, 6.404, 15.797], [1.744, 4.578, 18.116], [2.575, 4.186, 14.884], [9.285, 0.308, 14.869], [1.704, 2.915, 13.489]]}, "run_times": ["melt and quench of 2 cells with the learned potential PET-MAD, 64 runs (167 atoms): 2,457 to 5,868 s each on 4 vCPUs (AMD EPYC, Intel Xeon).", "r²SCAN relaxation, 128 runs (167 atoms): 83 to 925 s each on 16 vCPUs (AMD EPYC, Intel Xeon).", "HSE06 single point, 4 runs (167 atoms): 431 to 597 s each on 16 vCPUs (AMD EPYC)."]}